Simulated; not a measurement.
{"material": "amorphous Zn₂₉Sn₂₈Zr₂₂Al₂₁ oxide", "nominal_atomic_percent": {"Al": 8.06, "O": 61.61, "Sn": 10.75, "Zn": 11.13, "Zr": 8.45}, "how_its_cells_were_made": "The learned potential PET-MAD-S 1.6 cooled 6 melts of about 99 atoms (starting temperature 3500 to 4100 K) at 78 to 91 K/ps, with its pressure corrected to DFT's, to 45% of their starting temperature, and then to 300 K in a few ps. VASP, in r²SCAN+rVV10 without spin, then relaxed each glass's atoms and volume at 0 K. Springs kept the hot anions from pairing. So fast a quench leaves more disorder than a real glass has, and the composition may really crystallise or unmix.", "cell": "Number 1 of 6. One cell's values scatter about the glass's.", "atoms_in_the_cell": {"Al": 8, "O": 61, "Sn": 11, "Zn": 11, "Zr": 8}, "structure": {"method": "A learned potential's quench, last relaxed in r²SCAN+rVV10 by our DFT code.", "cubic_cell_side_angstrom": 10.59, "positions_angstrom": {"Al": [[8.41, 4.33, 1.79], [1.2, 9.04, 7.06], [1.97, 6.26, 7.01], [0.68, 0.48, 9.48], [5.38, 8.17, 10.41], [1.28, 5.42, 3.52], [4.44, 8.67, 6.86], [8.58, 1.89, 10.42]], "O": [[9.25, 7.98, 5.4], [1.02, 0.19, 0.58], [1.87, 7.28, 10.21], [4.75, 8.54, 8.61], [3.79, 7.04, 3.2], [8.63, 0.45, 5.53], [1.61, 9.89, 5.26], [5.68, 4.37, 8.83], [6.94, 6.68, 3.3], [1.75, 8.89, 2.32], [7.22, 2.8, 5.65], [6.83, 0.66, 7.49], [8.82, 3.37, 9.33], [8.94, 8.46, 2.68], [4.25, 1.38, 8.99], [4.48, 10.4, 6.42], [2.27, 1.85, 5.97], [6.47, 9.69, 10.24], [2.73, 8.13, 6.6], [10.31, 4.96, 4.19], [7.06, 1.01, 3.23], [1.24, 2.04, 8.91], [6.8, 1.8, 0.04], [1.58, 5.83, 1.77], [9.31, 5.85, 1.68], [7.03, 4.59, 0.76], [8.66, 0.37, 1.2], [0.63, 7.18, 3.77], [5.02, 4.04, 2.89], [10.17, 0.11, 3.41], [1.78, 9.98, 8.52], [10.11, 2.46, 4.21], [6.91, 7.15, 10.42], [6.6, 9.46, 4.86], [9.28, 2.87, 1.23], [9.2, 6.27, 9.3], [2.31, 3.88, 3.61], [10.05, 2.37, 6.73], [3.41, 5.98, 8.09], [5.15, 7.33, 5.92], [2.28, 5.95, 5.2], [9.62, 4.86, 7.17], [3.83, 9.02, 0.5], [8.13, 5.69, 5.43], [0.95, 4.79, 9.69], [1.66, 4.39, 7.07], [9.46, 0.7, 9.31], [3.77, 3.71, 0.52], [6.05, 8.92, 2.04], [4.45, 6.55, 0.37], [0.54, 7.34, 7.3], [4.54, 1.06, 1.51], [4.72, 4.29, 5.88], [4.77, 1.83, 4.58], [8.0, 3.73, 3.36], [7.03, 6.25, 7.78], [8.41, 8.71, 7.97], [3.92, 9.34, 3.99], [2.46, 1.21, 3.1], [10.53, 10.27, 6.98], [9.96, 8.38, 0.17]], "Sn": [[5.21, 5.65, 7.26], [8.89, 1.7, 2.84], [0.09, 3.58, 8.31], [5.56, 8.05, 3.87], [10.39, 9.59, 1.72], [3.66, 2.72, 2.36], [2.82, 3.86, 5.53], [2.89, 7.38, 1.39], [3.34, 0.46, 4.8], [6.41, 0.25, 1.38], [8.68, 0.03, 7.55]], "Zn": [[5.15, 2.75, 9.94], [2.94, 5.06, 9.86], [2.85, 10.5, 1.53], [5.55, 0.05, 8.8], [2.8, 1.44, 7.89], [8.5, 9.45, 4.34], [8.23, 8.5, 9.85], [2.89, 8.72, 9.38], [5.25, 5.11, 1.34], [7.53, 7.53, 1.62], [6.15, 3.75, 4.34]], "Zr": [[6.42, 0.88, 5.44], [0.09, 6.36, 0.11], [8.95, 6.85, 7.07], [0.19, 0.95, 5.34], [2.29, 8.0, 4.38], [7.53, 5.08, 9.46], [9.11, 6.62, 3.88], [9.02, 3.8, 5.45]]}}, "density": {"method": "The volume that VASP's r²SCAN+rVV10 gave after the learned potential's quench.", "known_error": "It was 4% from the measured density (root mean square) in 45 oxide glasses and dense films.", "g_per_cm3": 5.52}, "thermal_conductivity": {"method": "Calculated by the harmonic theory of Allen and Feldman, in r²SCAN+rVV10 without spin, by our plane-wave PAW DFT code. That relaxed the cell's atoms again at its volume, to 0.003 eV/Å, and found its force constants by perturbation theory, at 500 eV and Γ. They were interpolated to 4×4×4 wavevectors, with the long-ranged forces of the Born charges. A mode's diffusivity sums its couplings to the others by the heat flux, and we gave that sum's delta function a Gaussian's standard deviation of 1.2 meV, which is four spacings of the lower half of the modes. The modes have Bose–Einstein statistics, and the structure is frozen at every temperature. Anharmonicity, the long free paths of sound waves, any electrons' heat and a film's interfaces are left out.", "known_error": "It usually reads low, and it failed its check on films. For about 55 bulk oxide glasses at room temperature, it gave a median 0.8 of the measured value, and 0.65 to 1.1 for eight in ten. About a quarter of those were measured as diffusivities, which we multiplied by our own heat capacities. For 19 oxide and nitride films the median was 0.8 too, but that range was 0.5 to 1.6, and it predicted the changes between one laboratory's films no better than assuming none. In–Zn and In–Ga–Zn oxides read 0.45 to 0.75, and no oxide of Hf or Zr could be checked. Other temperatures are nearly unchecked, and the cold values can be much lower still, as Si₃N₄'s was at 100 K.", "at_300_k_w_per_m_k": 0.863, "along_x_y_and_z_at_300_k_w_per_m_k": [0.842, 0.874, 0.871], "by_temperature_w_per_m_k": {"100 K": 0.433, "150 K": 0.597, "200 K": 0.717, "250 K": 0.802, "300 K": 0.863, "400 K": 0.937, "500 K": 0.979, "600 K": 1.0}}, "dielectric_response": {"method": "Perturbation theory in r²SCAN+rVV10 by our DFT code, on a shifted 2×2×2 mesh, with the ions' part from the harmonic modes at Γ. One soft mode can dominate that part in a cell.", "known_error": "These weren't themselves checked against measurements. In 356 oxide cells both constants were a median 2% above those of a method in VASP, whose static constant erred by about 25% against measured oxides. That one was 1.6 to 1.8 times too high for five of nine films with much La or Zr, and only 0.4 to 0.6 of the four highest measured constants, those of Nb₂O₅, SrTa₂O₆, LaLuO₃ and a bismuth borate.", "electronic_dielectric_constant": 4.04, "static_dielectric_constant": 14.8, "mean_born_charges_e": {"Al": 2.91, "O": -2.15, "Sn": 4.03, "Zn": 2.19, "Zr": 4.95}}, "run_times": ["r²SCAN+rVV10 relaxation, perturbation theory with a field and Allen–Feldman sums in our DFT code (99 atoms): 548 s on 16 vCPUs (AMD EPYC)."]}